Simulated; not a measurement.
{"formula": "Pb9As4S15", "space_group": "R3m", "property": "spin–orbit splittings at the band edges", "method": {"name": "r²SCAN with spin–orbit coupling", "program": "dft", "known_error": "In our tests on 11 semiconductors with no atom heavier than tellurium, r²SCAN's split-off energies were typically 5% under the measured ones (in Carrier and Wei, arXiv:cond-mat/0403409), while its gaps are usually too narrow, and its spin splittings have had only one test against measurement (Sakano et al., arXiv:1205.3005)."}, "notes": ["The bands, and so the gap, were made self-consistent with spin–orbit coupling, with no atom moved.", "Coordinates of k are in the reciprocal axes of the conventional cell.", "The remaining notes are on the crystal's structure and ground state.", "Without spin–orbit coupling, the gap in r²SCAN+rVV10 of a compound of Pb, Bi or Po can be far wider than the real one, as it is in PbTe and Bi₂Te₃.", "With spin–orbit coupling a gap in r²SCAN+rVV10 is usually too narrow, so it needn't be nearer the real one than the gap without."], "caution": "The crystal's structure or ground state is in some doubt; see the notes after the results.", "values": {"r²SCAN_gap_without_the_coupling_eV": 1.85, "r²SCAN_gap_with_the_coupling_eV": 1.54, "valence_top_at": "near k = (0.5, 0.02, 0.35)", "conduction_bottom_at": "near k = (0, 0.02, 0.23)", "valence_spin_splitting_meV": 4, "conduction_spin_splitting_meV": 190, "conduction_spin_splitting_coefficient_α_eV_Å": 0.41}, "measured": ["Measured: band gap 1.6 eV (gratonite).", "Measured: band gap 1.59 eV (gratonite, powder, diffuse reflectance spectroscopy)."], "structure": {"cell": {"a": 17.784, "c": 7.796}, "sites": [["Pb", "9b", 0.0866, 0.9134, 0], ["Pb", "18c", 0.1083, 0.4228, 0.1564], ["As", "3a", 0, 0, 0.5485], ["As", "9b", 0.1887, 0.8113, 0.7117], ["S", "9b", 0.1487, 0.8513, 0.2618], ["S", "9b", 0.2487, 0.7513, 0.8768], ["S", "9b", 0.2687, 0.7313, 0.3542], ["S", "18c", 0.0326, 0.42, 0.5]], "relaxed_in": "r²SCAN+rVV10", "starting_structure": "a measured one from the Crystallography Open Database"}, "ground_state": {"method": "r²SCAN+rVV10", "program": "dft", "energy_above_hull_meV_per_atom": 3, "magnetic_order": "none"}, "notes_on_the_results": {"notes": ["Without the coupling, neither edge is a threefold level that lies clear of the other bands, so no split-off energy is given.", "Spins at the valence edge: the band's two branches lie 3.9 meV apart. The edge lies 0.118 Å⁻¹ from the zone-boundary point k = (0.5, 0, 0.5), where time reversal makes them meet, and 67 meV higher than the band there. That is more than the splitting, so the edge has been moved by something else, and no linear coefficient describes it. Close to that point the band's branches part by 2αk, with α of 0.20 eV Å roughly along [2 1 3] and next to nothing across it, which doesn't count as the edge's.", "Spins at the conduction edge: the band's two branches lie 192 meV apart. The edge lies 0.185 Å⁻¹ from Γ, where time reversal makes them meet, and 86 meV lower than the band there. Near Γ they part by 2αk, with a linear coefficient α of 0.41 eV Å across [0 0 1] and next to nothing along it. The edge was found in a direction in which α is under 0.05 eV Å. The spins circle round the point at right angles to k, in Rashba's pattern. Their component along any one axis makes up at most 50% of their squared length, with each direction of k weighted by its splitting squared. Rashba's pattern makes up 100% of the spins' squared length, with the same weights.", "The remaining notes are on the crystal's structure and ground state.", "The ground state's band edges weren't searched for again with spin–orbit coupling, so its gap with that may be too wide."]}, "run_times": {"this_property": ["r²SCAN single point (28 atoms, 3×3×3 k-mesh): 38 s on 4 vCPUs (Intel Xeon Platinum 8488C).", "r²SCAN single point (28 atoms, 80 k-points): 19 s on 16 vCPUs (AMD EPYC).", "r²SCAN single point with band energies, 3 runs (28 atoms, 3×3×3 k-mesh): from 38 s (bands at 19 k-points) to 50 s (bands at 29 k-points) on 4 vCPUs, summing to 2.2 min.", "r²SCAN single point with band energies (28 atoms, 3×3×3 k-mesh, bands at 62 k-points): 45 s on 16 vCPUs (AMD EPYC).", "r²SCAN+SOC single point with band energies (28 atoms, 3×3×3 k-mesh, with a search for the band edges over many further k-points): 2.4 min on 16 vCPUs (AMD EPYC).", "Together these used 66 vCPU-minutes."]}}